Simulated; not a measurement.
{"what": "The passage of one Li atom through graphene with a four-atom hole (one C and its three neighbours).", "series": ["Metals through graphene with a four-atom hole (one C and its three neighbours) (the metal changes)", "Li through openings in graphene (the opening changes)"], "method": "Plane-wave PAW DFT in our DFT code, with a smooth cutoff about 390 eV, Gaussian smearing of 0.05 eV, a dipole correction and a search for lower electronic states at each minimum and top. Structures, and every value that names no other method, are from r²SCAN+rVV10 on a shifted 2×2 k-mesh, at its own lattice constant. The values of HSE06+rVV10, rev-vdW-DF2, RPBE are single points at those structures, and not their own minima or saddles. HSE06's rVV10 has our DFT code's own fitted damping. RPBE has no dispersion. Each value under energies includes the change that r²SCAN+rVV10 gave on a shifted 4×4 k-mesh. The periodic cell is neutral, with one guest, and the sheet free-standing, with no substrate, metal film or field. Energies are static, with no zero-point or thermal terms, and with collinear spin and no spin–orbit coupling.", "search": "The learned potential PET-MAD-S 1.6 proposed the structures: it dropped the atom on up to ten spots of each face (or of one, where they're alike) and put it at 16 random places in the sheet, all within 3.0 Å of the defect's middle. The minima and tops given here were then relaxed in r²SCAN+rVV10, with every atom free and the cell fixed, the tops by a climbing elastic band. The atom was also dropped into the widest channel in r²SCAN+rVV10 itself. The path is the lowest over all those hops, which may be joined through copies by symmetry. Hops that looked far lower than the highest weren't climbed. No path was tried on which the atom stays behind in place of one of the sheet's, so a lower route may exist.", "lab_check": "The barriers are unchecked, as we found no measured one for a metal's passage through a known opening. Against related measurements, mostly on supported sheets or bulk crystals, r²SCAN+rVV10 missed two of our marks. Taking a top under the free atom's energy plus 0.3 eV as passable, it gave 4 of 5 reported outcomes (3 of them inferred with DFT's help), but not the only one that was blocked, Au at bilayer silica. For K on graphene it gave a binding 46% (0.46 eV) stronger, and a height just over 7% lower, than those on graphite, against marks of 25% and 7%. It met our marks on 6 bond lengths in graphene's holes (1.2% off on average; 4 are EXAFS fits of N-doped carbon powders) and on adatoms' sites and magnetism (5 of 6 right, but not Co's site).", "known_errors": "The search can miss a lower path or minimum. A second one, with other random starts and twice the effort, moved 5 of 58 random cases' barriers by over 0.1 eV: one down by 0.4 eV (53%), and four up by 8 to 14%. Another learned potential led DFT to a barrier over 0.1 eV lower in 2 of 27 (by 4 to 5%), and to such a deeper minimum in 1 of 28 (by 7% of its binding). Cells about twice as large moved 10 barriers by 0.05 eV on average (1.5% of their mean, but 45% of the smallest), and their binding energies by up to 7%, though the cases that depend most on the k-mesh weren't among them. In 4 cases VASP, on the same structures, differed by up to 0.02 eV in the barrier (at most 8%) and up to 0.13 eV in the binding energy (29% of that one).", "definitions": "A minimum counts if the guest has pulled none of the sheet's atoms from its place and lies within 3.8 Å of the defect's axis, or else only where no other was found. A landing is the lowest such one that an atom dropped from that side relaxed into, which can lie within the sheet, or at which the proposed paths stopped at over 0.5 Å from the middle on that side, if the way from there has the same top. A barrier is the path's top over that landing, so it leaves out the energy to get away again afterwards. The binding energy is the free atom's and the empty sheet's, less that of the deepest minimum that counts, which needn't lie on the path. A height is over the sheet's middle plane, as that lies about the atom. The solid metal is bcc Li.", "empty_sheet": {"cell": "C68", "unstrained_lattice_constant_A": 2.455, "faces_are_alike": true, "widest_straight_channel_radius_to_the_nuclei_A": 2.25, "buckling_A": 0.0, "cell_moment_muB": {"r²SCAN+rVV10": 1.0, "HSE06+rVV10": 1.0, "rev-vdW-DF2": 0.0, "RPBE": 0.0}, "about_the_moments": "On the finer k-mesh r²SCAN+rVV10 gives the cell 1.23 μB, so these moments, and the splitting of any levels, come partly from the coarser one.", "work_function_of_the_upper_face_eV": 4.83, "about": "This is the lowest form that was found from starts near the plain cut. One whose atoms have hopped to other sites could be lower.", "largest_move_as_the_opening_relaxed_A": 0.43}, "free_atom_moment_muB": {"r²SCAN+rVV10": 1.0, "HSE06+rVV10": 1.0, "rev-vdW-DF2": 1.0, "RPBE": 1.0}, "outcome": "In r²SCAN+rVV10 the opening holds the atom 1.5 eV more tightly than the perfect sheet does, so getting away costs more than passing.", "energies": {"barrier_from_above_eV": {"r²SCAN+rVV10": 0.09, "HSE06+rVV10": 0.1, "rev-vdW-DF2": 0.11, "RPBE": 0.13}, "binding_energy_eV": {"r²SCAN+rVV10": 2.9, "HSE06+rVV10": 2.89, "rev-vdW-DF2": 2.74, "RPBE": 2.46}, "top_over_the_free_atom_eV": {"r²SCAN+rVV10": -2.81, "HSE06+rVV10": -2.79, "rev-vdW-DF2": -2.63, "RPBE": -2.33}, "deepest_minimum_over_the_solid_metal_eV": {"r²SCAN+rVV10": -1.28}, "top_over_the_solid_metal_eV": {"r²SCAN+rVV10": -1.19}, "deepest_minimum_over_an_adatom_on_the_perfect_sheet_eV": {"r²SCAN+rVV10": -1.51, "HSE06+rVV10": -1.57, "rev-vdW-DF2": -1.43, "RPBE": -1.43}, "top_over_an_adatom_on_the_perfect_sheet_eV": {"r²SCAN+rVV10": -1.43, "HSE06+rVV10": -1.47, "rev-vdW-DF2": -1.32, "RPBE": -1.3}}, "agreement": {"barrier_from_above": "The 4 functionals span 0.04 eV, and agree on the sign.", "binding_energy": "The 4 functionals span 0.44 eV (15% of r²SCAN+rVV10's value), and agree on the sign.", "top_over_the_free_atom": "The 4 functionals span 0.48 eV (17% of r²SCAN+rVV10's value), and agree on the sign."}, "landing_from_above": {"height_A": 0.85, "nearest_neighbours_A": {"C": [2.39, 2.39, 2.42, 2.42, 2.44, 2.44, 2.56, 2.56, 2.61]}, "guest_hirshfeld_moment_muB": 0.0, "guest_bader_charge_e": 0.93, "largest_move_of_a_sheet_atom_A": 0.05, "cell_moment_muB": {"r²SCAN+rVV10": 0.0, "HSE06+rVV10": 0.0, "rev-vdW-DF2": 0.0, "RPBE": 0.0}, "work_function_of_the_upper_face_eV": 4.54}, "top_of_the_path": {"height_A": -0.0, "nearest_neighbours_A": {"C": [2.27, 2.27, 2.28, 2.28, 2.28, 2.28, 2.44, 2.44, 2.45]}, "guest_hirshfeld_moment_muB": 0.0, "guest_bader_charge_e": 0.92, "largest_move_of_a_sheet_atom_A": 0.04, "cell_moment_muB": {"r²SCAN+rVV10": 0.0, "HSE06+rVV10": 0.0, "rev-vdW-DF2": 0.0, "RPBE": 0.0}, "work_function_of_the_upper_face_eV": 4.75, "energy_of_bending_the_sheet_alone_eV": 0.05}, "path": {"about": "From above to below, in r²SCAN+rVV10, without the finer mesh. Energies count from the landing from above, and the images' include the smearing's entropy.", "steps": [{"minimum_eV": 0.0, "height_A": 0.85, "nearest_neighbours_A": {"C": [2.39, 2.39, 2.42, 2.42, 2.44, 2.44, 2.56, 2.56, 2.61]}}, {"hop": "climbed", "top_eV": 0.08, "images_height_A": [0.85, 0.79, -0.0, -0.79, -0.85], "images_eV": [0.03, 0.0, 0.08, 0.0, 0.03], "images_cell_moment_muB": [0, 0, 0, 0, 0]}, {"minimum_eV": 0.0, "height_A": -0.85, "nearest_neighbours_A": {"C": [2.39, 2.39, 2.42, 2.42, 2.44, 2.44, 2.56, 2.56, 2.61]}}], "crosses_this_far_from_the_axis_A": 0.0}, "structures": {"about": "Cartesian positions in Å, from r²SCAN+rVV10, of the guest and of 24 of the sheet's atoms about its way.", "cell": [[14.728, 0.0, 0.0], [-7.364, 12.755, 0.0], [0.0, 0.0, 14.0]], "empty": ["C -0.87 2.08 0.00", "C -2.41 4.20 0.00", "C -1.16 3.49 0.00", "C 1.37 -1.79 0.00", "C 2.44 -2.75 0.00", "C 2.23 -0.29 0.00", "C 3.61 -0.74 0.00", "C 0.87 2.08 0.00", "C 2.08 1.20 0.00", "C 0.00 4.28 0.00", "C 1.16 3.49 0.00", "C 3.71 -2.14 0.00", "C 3.50 2.02 0.00", "C -4.84 -0.02 0.00", "C -3.61 -0.74 0.00", "C -2.44 -4.19 0.00", "C -3.71 -2.14 0.00", "C -2.44 -2.76 0.00", "C -2.24 -0.28 0.00", "C -3.50 2.02 0.00", "C -2.09 1.21 0.00", "C 0.00 -4.04 0.00", "C -1.37 -1.79 0.00", "C 0.00 -2.41 0.00"], "landing_from_above": ["Li 0.02 -0.01 0.84", "C -0.89 2.09 -0.02", "C -2.41 4.21 0.00", "C -1.16 3.50 0.01", "C 1.38 -1.78 -0.02", "C 2.46 -2.76 0.01", "C 2.23 -0.30 -0.02", "C 3.61 -0.75 0.01", "C 0.89 2.08 -0.02", "C 2.10 1.21 -0.03", "C 0.00 4.28 0.01", "C 1.16 3.50 0.00", "C 3.71 -2.14 0.02", "C 3.50 2.02 -0.02", "C -4.85 -0.02 0.01", "C -3.61 -0.74 0.01", "C -2.44 -4.19 0.00", "C -3.71 -2.14 0.02", "C -2.45 -2.76 0.01", "C -2.25 -0.28 -0.02", "C -3.50 2.02 -0.02", "C -2.11 1.22 -0.03", "C 0.00 -4.04 -0.02", "C -1.36 -1.81 -0.02", "C 0.00 -2.42 -0.03"], "top_of_the_path": ["Li 0.00 0.00 0.00", "C -0.90 2.10 0.00", "C -2.41 4.21 0.00", "C -1.16 3.51 0.00", "C 1.38 -1.80 0.00", "C 2.46 -2.76 0.00", "C 2.25 -0.30 0.00", "C 3.62 -0.75 0.00", "C 0.90 2.09 0.00", "C 2.11 1.22 0.00", "C 0.00 4.29 0.00", "C 1.16 3.51 0.00", "C 3.72 -2.15 0.00", "C 3.50 2.02 0.00", "C -4.85 -0.02 0.00", "C -3.62 -0.74 0.00", "C -2.44 -4.19 0.00", "C -3.71 -2.14 0.00", "C -2.46 -2.76 0.00", "C -2.27 -0.27 0.00", "C -3.51 2.03 0.00", "C -2.13 1.23 0.00", "C 0.00 -4.04 0.00", "C -1.36 -1.83 0.00", "C 0.00 -2.44 0.00"]}, "run_times": ["relaxation with r²SCAN+rVV10 in our DFT code (2 atoms): 4 s on 8 vCPUs (AMD EPYC).", "starting structures, relaxed by the learned potential PET-MAD-S 1.6 (68 atoms): 57 s on 4 vCPUs (AMD EPYC).", "r²SCAN+rVV10 relaxations in our DFT code, with searches for lower electronic states, 22 runs (68 to 69 atoms): 73 to 236 s each on 16 vCPUs (AMD EPYC).", "a search for resting places and paths, by the learned potential PET-MAD-S 1.6 (69 atoms): 127 s on 8 vCPUs (AMD EPYC).", "r²SCAN+rVV10 climbing elastic band in our DFT code, with a search for lower electronic states at its top (69 atoms): 112 s on 16 vCPUs (AMD EPYC).", "single points in our DFT code, with searches for lower electronic states, by r²SCAN+rVV10, rev-vdW-DF2, RPBE, 4 runs (1 to 69 atoms): 26 to 236 s each on 16 vCPUs (AMD EPYC).", "HSE06+rVV10 single point in our DFT code, started from r²SCAN+rVV10's, with searches for lower electronic states, 4 runs (1 to 69 atoms): 13 to 44 s each on one H200.", "single points in our DFT code, with searches for lower electronic states, by r²SCAN+rVV10 (68 atoms): 83 s on 16 vCPUs (AMD EPYC).", "r²SCAN+rVV10 relaxation of the solid metal in our DFT code (1 atoms): 7 s on 8 vCPUs (AMD EPYC)."]}